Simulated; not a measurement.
{"film": "amorphous In–Ga–Zn oxide (In:Ga:Zn = 10:1:1)", "defect": "an oxygen vacancy", "method": "Plane-wave PAW DFT in VASP 6.6.1, with the potentials In_d, Ga_d_GW, Zn, O and H, at 450 eV, in a periodic amorphous cell of about 72 metal atoms, made self-consistent at the one k-point (¼, ¼, ¼). Each run begins with a rough one in PBEsol, which in a charged cell gives a BRMIX warning, as it starts from neutral atoms. Every run is a single point at a structure that r²SCAN relaxed in our DFT code, in a cell that a learned potential had quenched. A defect's structure is a minimum from a search about one site. It needn't be the lowest there, nor its charge the stable one. The cell has one defect for about 100 O, and a uniform background cancels any charge. Its O are matched to the perfect film's by the least movement, which also names any vacant site, and a distance from the defect is from the nearest of that site and its H. The O K edge is the absorption of X-rays by one O's 1s electron, in the dipole approximation, as the mean of three polarisations. The cell is made self-consistent, without spin, with a whole 1s electron or half of one taken from that O and from the cell, in the meta-GGA r²SCAN or LAK. With that density held, the empty levels are found at four special k-points. A line's energy is its level, plus the cost in total energy of the whole hole in the same functional, plus one constant for each method, which puts crystalline ZnO's highest peak at 537.6 eV, the median of seven published spectra, which span 1.1 eV. Lines are Gaussians, 1 eV wide at half height, and there are no vibrations or excitations of a second electron. Everything is for 528 to 548 eV. The edge is where the cross-section first reaches 0.25 Mb, the mean energy is weighted by it, and a peak is a maximum that stands out by 3% of the highest. An initial-state shift is the depth of r²SCAN's 1s level with no hole, less the mean in the perfect cell. For that, the levels of the half of the atoms that lie furthest from the defect are aligned with the perfect cell's. The O is the hydroxyl's, or at a vacancy the one within 4 Å whose level the vacancy changes most, up or down. It's compared with the O at the same site of the perfect film. A film's spectrum would be the mean over all its O. In, Ga and Zn count as bonded to O within 2.65, 2.35 and 2.5 Å, and to H within 2.45, 2.2 and 2.25, and H to O within 1.3.", "film's_making": "The film is modelled by 7 cubic, periodic and stoichiometric cells of 177 atoms, with no surface and no hydrogen of their own. A learned potential cooled each from a melt, at 30 K/ps from 1,900 to 700 K, at no pressure. Most compositions were cooled more slowly, but those like this one then tend to crystallise. 1 more of this film's cells was dropped for beginning to crystallise. r²SCAN relaxed the cells to zero pressure, though a cube keeps a shear stress of about 1 GPa, and aged them: it put a vacancy (neutral, and +2) or a proton at each O, or a hydride beside each metal atom, relaxed, undid that and relaxed again, and kept any form that was over 0.04 eV lower with no O–O or metal–metal bond. A wider search can still find lower ones. A sputtered or ALD film isn't made so, and its structure may differ.", "known_errors": "At three sites in r²SCAN with a whole hole, a 3×3×3 mesh in place of the four k-points changed the cross-section by 1% on average, and moved the edge and peaks by at most 0.1 eV, though a faint peak can come or go. No larger cell was tried, and no second code has repeated a spectrum.", "lab_check": "Six measured peaks of crystalline β-Ga₂O₃, In₂O₃ and Mg(OH)₂ were compared with our nearest ones. On the scale that we had fixed beforehand, from the highest peaks of ZnO and MgO, r²SCAN's with a whole hole were 1.0 eV off on average, or 30% of the peaks' spacing, which misses our bar of 15%. That matched different peaks of MgO, so after seeing the spectra we set the scale here on ZnO alone. On it the miss is 0.5 eV (15%) with a whole hole in either functional, which is no fresh test. Half a hole does as well on the oxides, but gives no separate first peak in the hydroxide. The heights weren't checked, and we found no measured spectrum of a film like these or of a defect.", "series": "O K edges: oxygen vacancies in amorphous In–Ga–Zn oxide (In:Ga:Zn = 10:1:1)", "cell": {"name": "cell 7, site 128", "atoms_with_no_defect": "In60 Ga6 Zn6 O105", "side_Å": 13.43, "film's_density_g/cm³": 6.57}, "charge": "0", "metals_about_the_vacant_site_in_the_perfect_film": "In2Ga", "atoms_within_4_Å_of_the_defect_or_described_below,_by_their_numbers_in_this_cell,_xyz_in_Å": "the vacant site: 0.00 0.00 0.00; In 10: -0.55 0.63 1.44; Ga 65: 1.10 1.25 -0.71; In 18: -0.47 -2.42 -0.85; O 139: 0.17 2.32 -1.93; O 72: 1.47 -2.37 -1.31; O 167: -1.39 -2.61 0.95; O 85: -0.94 2.86 0.91; O 75: 2.10 0.63 -2.27; O 88: 1.88 2.63 0.25; O 165: -0.99 -0.77 3.01; O 94: -2.74 0.76 1.61; O 142: -1.94 -1.69 -2.11; O 133: 0.87 1.68 2.87; O 103: -2.90 1.06 -1.84; Zn 71: -1.51 1.75 -2.90; Ga 61: -3.38 -0.66 -1.59; In 28: -2.76 -1.52 2.15; In 46: 1.87 -1.50 -3.13", "O": "atom 103", "is": "the most changed O within 4 Å", "neighbours_(and_how_many_O_each_metal_has)": "Ga at 1.81 Å (4 O), Zn at 1.88 Å (4 O), In at 2.15 Å (5 O)", "from_the_defect_Å": 3.6, "in_the_perfect_film": "Ga at 1.87 Å (4 O), Zn at 1.89 Å (4 O), In at 2.24 Å (5 O), In at 2.55 Å (5 O)", "moved_from_there_Å": 1.06, "initial-state_shift_in_r²SCAN_eV": 0.08, "of_which_the_change_from_the_perfect_film_eV": -0.36, "absorption_in_the_perfect_film": {"cross-section_in_Mb_at_every_0.5_eV_from_528_eV": {"r²SCAN, whole hole": "0.00 0.00 0.00 0.00 0.00 0.01 0.03 0.10 0.23 0.46 0.75 1.04 1.19 0.99 0.74 0.72 0.68 0.56 0.61 0.78 0.81 0.70 0.64 0.65 0.60 0.51 0.46 0.44 0.42 0.40 0.39 0.39 0.42 0.44 0.41 0.34 0.32 0.34 0.34 0.36 0.38", "r²SCAN, half a hole": "0.00 0.00 0.00 0.00 0.01 0.03 0.07 0.15 0.26 0.42 0.67 1.05 1.28 1.01 0.79 0.78 0.70 0.65 0.78 0.97 0.98 0.85 0.84 0.85 0.75 0.63 0.57 0.54 0.51 0.49 0.48 0.50 0.54 0.53 0.46 0.41 0.40 0.38 0.39 0.40 0.41", "LAK, whole hole": "0.00 0.00 0.00 0.00 0.00 0.01 0.05 0.13 0.29 0.54 0.84 1.07 1.10 0.87 0.68 0.66 0.64 0.54 0.59 0.75 0.76 0.67 0.62 0.63 0.57 0.49 0.44 0.44 0.41 0.38 0.37 0.38 0.40 0.42 0.39 0.33 0.32 0.33 0.33 0.35 0.37"}, "peaks_in_eV_(and_Mb)": {"r²SCAN, whole hole": "533.9 (1.19), 537.8 (0.82), 544.5 (0.44)", "r²SCAN, half a hole": "533.9 (1.28), 537.7 (1.01), 544.2 (0.55)", "LAK, whole hole": "533.8 (1.13), 537.8 (0.78), 544.4 (0.42)"}, "edge_eV": {"r²SCAN, whole hole": 532.04, "r²SCAN, half a hole": 531.96, "LAK, whole hole": 531.91}, "mean_energy_eV": {"r²SCAN, whole hole": 538.59, "r²SCAN, half a hole": 538.81, "LAK, whole hole": 538.52}}, "absorption_with_the_defect": {"cross-section_in_Mb_at_every_0.5_eV_from_528_eV": {"r²SCAN, whole hole": "0.00 0.00 0.00 0.00 0.00 0.01 0.05 0.12 0.22 0.35 0.58 0.97 1.16 1.01 0.92 0.76 0.61 0.56 0.61 0.63 0.65 0.72 0.71 0.68 0.62 0.51 0.44 0.42 0.43 0.45 0.47 0.46 0.42 0.39 0.35 0.33 0.34 0.33 0.35 0.38 0.42", "r²SCAN, half a hole": "0.00 0.00 0.00 0.00 0.01 0.04 0.09 0.15 0.21 0.29 0.49 0.84 1.03 1.09 1.06 0.84 0.66 0.70 0.73 0.71 0.82 0.90 0.85 0.83 0.78 0.66 0.58 0.54 0.55 0.56 0.57 0.55 0.52 0.46 0.41 0.40 0.38 0.39 0.41 0.45 0.46", "LAK, whole hole": "0.00 0.00 0.00 0.00 0.00 0.02 0.06 0.15 0.25 0.41 0.67 1.03 1.10 0.93 0.86 0.73 0.61 0.55 0.57 0.59 0.62 0.69 0.68 0.64 0.58 0.48 0.43 0.41 0.42 0.44 0.44 0.43 0.40 0.38 0.34 0.32 0.33 0.33 0.35 0.38 0.42"}, "peaks_in_eV_(and_Mb)": {"r²SCAN, whole hole": "533.9 (1.16), 538.7 (0.73), 543.0 (0.47)", "r²SCAN, half a hole": "534.7 (1.10), 538.4 (0.90)", "LAK, whole hole": "533.8 (1.13), 538.7 (0.70)"}, "edge_eV": {"r²SCAN, whole hole": 532.14, "r²SCAN, half a hole": 532.28, "LAK, whole hole": 532.0}, "mean_energy_eV": {"r²SCAN, whole hole": 538.71, "r²SCAN, half a hole": 539.01, "LAK, whole hole": 538.64}}, "change_from_the_perfect_film_eV": {"edge": {"r²SCAN, whole hole": 0.1, "r²SCAN, half a hole": 0.32, "LAK, whole hole": 0.09}, "mean energy": {"r²SCAN, whole hole": 0.12, "r²SCAN, half a hole": 0.2, "LAK, whole hole": 0.12}}, "run_times": ["r²SCAN ground state, with core levels and field gradients, in VASP, 2 runs (176 to 177 atoms): 530 to 959 s each on 16 vCPUs (AMD EPYC, Intel Xeon).", "r²SCAN single point with a core hole, and its absorption at that density, in VASP, 2 runs (176 to 177 atoms): 3,111 to 3,246 s each on 16 vCPUs (AMD EPYC).", "r²SCAN single point with half a core hole, and its absorption at that density, in VASP, 2 runs (176 to 177 atoms): 1,908 to 3,287 s each on 16 vCPUs (AMD EPYC).", "LAK single point with a core hole, and its absorption at that density, in VASP, 2 runs (176 to 177 atoms): 2,351 to 3,118 s each on 16 vCPUs (AMD EPYC).", "LAK ground state, with core levels and field gradients, in VASP, 2 runs (176 to 177 atoms): 651 to 719 s each on 16 vCPUs (AMD EPYC)."]}